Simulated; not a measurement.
{"subject": "Diffusion of one Y adatom on Hf(0001)", "series": ["Adatoms on Hf(0001), in which the adatom changes", "Y adatoms on metals' close-packed faces, in which the substrate's metal changes"], "substrate": "The cell has Hf₆₄ and one adatom, in 12.64 × 12.64 Å at 60°, and is 22.8 Å high. It was cut from the hcp crystal (a = 3.160 Å in PBEsol, and r²SCAN+rVV10's c/a of 1.577), with close-packed rows along x, and its lowest 32 atoms are held. The clean slab was relaxed in each semilocal method, also from one random shake, which found nothing lower by over 0.02 eV. No other reconstruction was tried, whatever the real face does.", "method": {"PBEsol": "Plane-wave PAW in the DFT code, with a cutoff of 420 eV (the middle of a smooth one), 3 × 3 k-points centred on Γ, Gaussian smearing of 0.15 eV extrapolated to zero, and a dipole correction. Sites and saddles were run without spin, unless a test of each found a lower magnetic state. Each site and saddle is converged to 0.03 eV/Å on DFT's own forces, and each saddle's DFT curvature along its path is negative or nearly zero, unless a doubt says otherwise. Forces had an SCF tolerance of 1e-6 eV an atom, which is looser than the default. Each energy had the default, and the program's search for lower electronic states. In a magnetic slab that search keeps the order of the slab's moments.", "r²SCAN+rVV10": "Converged in the same way at its own lattice constant (+0.8%), with a cutoff of 450 eV. Its points began at PBEsol's, and it had no search of its own for other sites or paths.", "RPBE": "Converged in the same way at its own lattice constant (+2.3%), with a cutoff of 420 eV. Its points began at PBEsol's, and it had no search of its own for other sites or paths.", "search": "The learned potential PET-MAD-S v1.6.0, corrected to this case's 15 PBEsol points, proposed the structures. From 6 unlike places it found 1 site and traced 1 path between sites, and 6 exchanges with one surface atom, of which DFT followed the lowest if it came within about 0.6 eV of the hops. Every energy here is DFT's, but which sites a saddle joins, and the stability of each point in other directions, rest on that corrected potential. An exchange that DFT didn't follow can still end far below the adatom's lowest site.", "left_out": "The energies have no zero-point or thermal part, and no spin–orbit coupling. The cell is neutral, and the surface has no defects but those named."}, "known_errors": ["Against 87 measured barriers on flat faces, mostly of metals, r²SCAN+rVV10's median error is 26% (0.08 eV), more often too high than too low, which misses our mark of 20%. Between cases that share an adatom or a substrate and differ by over 0.1 eV, it has the right order in 169 of 186 pairs, with a mean error of 47% of the mean difference. The measurements have errors too, and those of different laboratories sometimes differ severalfold. On the 67 that all three have, the median errors are 25% in r²SCAN+rVV10, 26% in PBEsol and 19% in RPBE.", "Against 26 measured adsorption energies of metal atoms, nearly all on metals, r²SCAN+rVV10's median error is 26% (0.53 eV; always guessing the measured median gives 15%), and it binds too strongly in 21. That misses our mark of 10%.", "A harder search from other starts, begun on another potential, was made for 24 random cases of this sort. It changed none of 31 barriers by over 0.03 eV, and 2 more had a value in only one of the searches. Rearranged structures are only met by chance, and it met one over 0.1 eV below the usual search's lowest in 1 of those cases. In one its lowest site was 1.6 eV (20%) higher.", "In 15 random cases on flat metals, two more layers with a finer k-mesh and more vacuum changed barriers by a mean of 0.01 eV (2% of their mean size) and at most 0.03 eV, and adsorption energies by a mean of 0.04 eV (1% or less of their mean size) and at most 0.14 eV. In 1 case the larger cell gave no barrier. In one more the two cells' lowest sites were unlike structures, 2.8 eV apart.", "In 11 random cases on flat metals, a wider cell changed barriers by a mean of 0.01 eV (3% of their mean size) and at most 0.07 eV, and adsorption energies by a mean of 0.04 eV (1% of their mean size) and at most 0.11 eV. In one more the two cells' lowest sites were unlike structures, 1.1 eV apart."], "meanings": "An adsorption energy is from the clean slab and the free atom, and is negative where the atom binds. A barrier for hopping is the highest saddle on the lowest route that was found from the adatom's lowest site to a copy of it, less that site's energy. A structure counts as rearranged, and not as a site, if an atom of the slab has left its place, or if the adatom lies over 2 Å below where it would touch the slab from above (by covalent radii).", "doubts": ["Some of these results are doubtful; see the notes after them."], "energies_eV": {"barrier for hopping, in the easiest direction": {"PBEsol": 0.072, "r²SCAN+rVV10": 0.029, "RPBE": 0.091}, "adsorption energy": {"PBEsol": -4.772, "r²SCAN+rVV10": -4.628, "RPBE": -3.926}}, "agreement_between_methods": ["The barrier for hopping spans 0.062 eV among these 3 methods, or 97% of their mean size.", "The adsorption energy spans 0.846 eV among these 3 methods, or 19% of their mean size.", "They agree on the sign of each energy that more than one of them gives."], "rates_per_second": {"about": "At 25, 100, 250 and 400 °C, for crossing one copy of that saddle from the site that its barrier counts from, by transition-state theory with no tunnelling or recrossing. Every method takes PBEsol's prefactors, which treat the adatom alone, on a held slab, as a quantum harmonic oscillator. The prefactors haven't been checked against measurements, and an error of 0.1 eV in a barrier changes a rate 49-fold at 25 °C and 5.6-fold at 400 °C.", "hopping, in the easiest direction": {"prefactor": "1.8e12, 1.8e12, 1.8e12, 1.8e12 (from vibrations of 1.3, 1.3 and 4.6 THz at the site, and 1.0 and 4.6 THz across the saddle)", "note": "The barrier is under 3 kT from 25 °C in PBEsol and r²SCAN+rVV10, and from 100 °C in RPBE. The motion is then no longer by separate hops, and the rate is only a scale.", "PBEsol": "1.1e11, 1.9e11, 3.6e11, 5.2e11", "r²SCAN+rVV10": "5.8e11, 7.3e11, 9.4e11, 1.1e12", "RPBE": "5.2e10, 1.1e11, 2.4e11, 3.7e11", "fastest_over_slowest": "11, 6.9, 4, 2.9"}}, "routes_in_PBEsol": {"barrier for hopping, in the easiest direction": "Routes of this height span the whole plane. On the corrected potential one of them has 1 move, of 3.2 Å, and advances by (1.6, 2.7) Å."}, "sites_and_saddles_in_PBEsol": {"lowest site": {"place": "an hcp hollow (above an atom of the second layer)", "nearest_neighbours_A": "3 Hf at 3.08", "height_over_the_clean_slab's_outermost_atom_A": 2.43, "most_displaced_atom_of_the_slab": "Hf, by 0.13 Å", "adatom's_Hirshfeld_moment_muB": 0.0, "change_in_the_work_function_eV": -0.73, "atoms_around_the_adatom_A": "Y 0.00 0.00 0.00; Hf 1.53 -0.88 -2.52; Hf -0.01 1.78 -2.52; Hf -1.54 -0.88 -2.52; Hf 3.12 1.81 -2.34; Hf -0.01 -3.61 -2.34; Hf -3.14 1.82 -2.34"}, "saddle of the hop": {"energy_over_the_lowest_site_eV": 0.072, "place": "0.6 Å from the site atop an atom", "nearest_neighbours_A": "1 Hf at 2.75", "height_over_the_clean_slab's_outermost_atom_A": 2.37, "most_displaced_atom_of_the_slab": "Hf, by 0.31 Å", "adatom's_Hirshfeld_moment_muB": 0.0, "change_in_the_work_function_eV": -0.74, "adatom's_rough_share_of_the_motion_along_the_path": 0.96, "atoms_around_the_adatom_A": "Y 0.00 0.00 0.00; Hf 0.51 0.30 -2.68; Hf -1.02 -2.37 -2.34; Hf -2.57 0.31 -2.34; Hf 2.02 -2.37 -2.30; Hf -1.05 2.95 -2.30"}}, "clean_surface": {"work_function_eV": {"PBEsol": 4.44, "r²SCAN+rVV10": 4.34, "RPBE": 4.19}, "top_layer's_d_band_centre_from_the_Fermi_level_eV": {"PBEsol": {"Hf": 1.63}}, "largest_Hirshfeld_moment_of_an_atom_muB": {"PBEsol": 0.0, "r²SCAN+rVV10": 0.88, "RPBE": 0.59}}, "free_atom": {"moment_muB": {"PBEsol": 1.0, "r²SCAN+rVV10": 1.0, "RPBE": 1.0}}, "notes_on_the_results": {"doubts": ["The clean slab is magnetic in r²SCAN+rVV10 (up to 0.88 μB on an atom) and RPBE (up to 0.59 μB on an atom), but not in PBEsol. That magnetism may be an error of the functional, which its values then carry."]}, "run_times": ["r²SCAN+rVV10 relaxation of a bulk metal in the DFT code (2 atoms): 16 s on 8 vCPUs (AMD EPYC).", "r²SCAN+rVV10 relaxation of a clean slab (64 atoms): 4,021 s on 16 vCPUs (AMD EPYC).", "PBEsol relaxation of a bulk metal in the DFT code (2 atoms): 10 s on 8 vCPUs (AMD EPYC).", "PBEsol relaxation of a clean slab, 2 runs (64 atoms): 178 to 655 s each on 16 vCPUs (AMD EPYC).", "search for sites and paths on the learned potential PET-MAD-S v1.6.0 (65 atoms): 237 s on 8 vCPUs (AMD EPYC).", "PBEsol single points that steer the search in the DFT code, 5 runs (65 atoms): 13 to 29 s each on one H100.", "search for sites and paths on the learned potential PET-MAD-S v1.6.0, corrected to the DFT points so far, 3 runs (65 atoms): 78 to 384 s each on 8 vCPUs (AMD EPYC).", "PBEsol points that settle a minimum, and its search for lower states, in the DFT code, 2 runs (65 atoms): 40 to 51 s each on one H100.", "PBEsol points that settle a saddle, and its search for lower states, in the DFT code (65 atoms): 48 s on one H100.", "PBEsol single point of a clean slab, with the search for lower states, in the DFT code (64 atoms): 679 s on 16 vCPUs (AMD EPYC).", "PBEsol states of a free atom in the DFT code (1 atoms): 35 s on 8 vCPUs (Intel Xeon).", "PBEsol single points for the adatom's vibrations in the DFT code, 2 runs (65 atoms): 24 to 25 s each on one H100.", "r²SCAN+rVV10 single point of a clean slab, with the search for lower states, in the DFT code (64 atoms): 1,339 s on 16 vCPUs (AMD EPYC).", "r²SCAN+rVV10 states of a free atom in the DFT code (1 atoms): 132 s on 8 vCPUs (Intel Xeon).", "r²SCAN+rVV10 points that settle a saddle, and its search for lower states, in the DFT code (65 atoms): 130 s on one H100.", "r²SCAN+rVV10 points that settle a minimum, and its search for lower states, in the DFT code (65 atoms): 157 s on one H100.", "RPBE relaxation of a bulk metal in the DFT code (2 atoms): 22 s on 8 vCPUs (AMD EPYC).", "RPBE relaxation of a clean slab, 2 runs (64 atoms): 407 to 859 s each on 16 vCPUs (AMD EPYC).", "RPBE single point of a clean slab, with the search for lower states, in the DFT code (64 atoms): 857 s on 16 vCPUs (AMD EPYC).", "RPBE states of a free atom in the DFT code (1 atoms): 20 s on 8 vCPUs (AMD EPYC).", "RPBE points that settle a saddle, and its search for lower states, in the DFT code (65 atoms): 122 s on one H100.", "RPBE points that settle a minimum, and its search for lower states, in the DFT code (65 atoms): 63 s on one H100."]}